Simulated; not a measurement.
{"formula": "LaInF6", "space_group": "Fm-3m", "property": "dielectric response", "method": {"name": "r²SCAN perturbation theory, at 0 K", "program": "dft", "known_error": "In our tests against measurements, in r²SCAN, electronic permittivities of main-group and closed-shell compounds were typically 4% too high (65 crystals), and static ones under 20 were 4% off (85, mostly measured at room temperature)."}, "notes": ["The indices and the reflectance, at normal incidence, hold well below the gap and above the vibrations, and the polarisability is by Clausius and Mossotti's relation.", "Tensors have x along a and y in the plane of a and b, and a Born tensor is that of the atom at its site's listed position, with a row for each direction of the field.", "The listed frequencies are harmonic, at Γ and transverse, with each degenerate set given once, and a negative one is imaginary. Stability away from Γ wasn't calculated.", "The remaining notes are on the crystal's structure and ground state.", "The gap of a halide in r²SCAN is typically 25 to 35% too narrow, by our tests."], "caution": "Some of these results are doubtful; see the notes after them.", "structure": {"cell": {"a": 8.814}, "sites": [["La", "4a", 0, 0, 0], ["In", "4b", 0.5, 0.5, 0.5], ["F", "24e", 0.2644, 0, 0]], "relaxed_in": "r²SCAN", "starting_structure": "a calculated one from the Alexandria database"}, "values": {"static_permittivity": 6.02, "electronic_permittivity": 1.96, "ionic_permittivity": 4.06, "refractive_index": 1.4, "principal_refractive_indices": [1.4, 1.4, 1.4], "birefringence": 0.0, "reflectance_below_the_gap": 0.028, "electronic_polarisability_Å3_per_formula_unit": 9.9, "static_permittivity_tensor": [[6.02, 0, 0], [0, 6.02, 0], [0, 0, 6.02]], "electronic_permittivity_tensor": [[1.96, 0, 0], [0, 1.96, 0], [0, 0, 1.96]], "born_charges_e": [{"site": "La", "mean": 3.89}, {"site": "In", "mean": 3.35}, {"site": "F", "mean": -1.21, "tensor": [[-2.3, 0, 0], [0, -0.66, 0], [0, 0, -0.66]]}], "infrared_active_frequencies_cm-1": [138, 220, 459], "permittivity_that_each_adds": [3.17, 0.01, 0.88], "other_optical_frequencies_cm-1": [-4, 105, 193, 409, 590], "highest_polar_longitudinal_frequency_cm-1": 563}, "ground_state": {"method": "r²SCAN", "program": "dft", "energy_above_hull_meV_per_atom": 93, "magnetic_order": "none"}, "notes_on_the_results": {"notes": ["Of the 4.06 that the ions add to the mean permittivity, 3.17 comes from the vibration at 138 cm⁻¹ (kinetic energy 70% F and 29% La) and 0.88 from that at 459 cm⁻¹ (89% F).", "The lowest optical vibration's kinetic energy is 100% F, and the highest one's 100% F.", "The lowest frequency is too near zero to tell whether the crystal would distort, since for such a vibration a real one under 29 cm⁻¹ can't be told from an imaginary one.", "The structure's symmetry forbids piezoelectricity."]}, "run_times": {"this_property": ["r²SCAN DFPT Γ-point phonons, permittivity and Born charges with their ground state (8 atoms, 4×4×4 k-mesh, further k-points of its own for the field's response): 37 s on 4 vCPUs (Intel Xeon)."]}}